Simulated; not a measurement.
{"formula": "GdRuO4", "space_group": "C2/c", "property": "relaxed structure and formation energy", "method": {"name": "r²SCAN", "program": "dft", "known_error": "On oxides and halides in our tests, it missed measured formation enthalpies by 0.07 eV per atom and volumes by 1% on average. Its competing phases and elements may have used any of our builds. Put on one zero, their energies agreed within 0.13 meV per atom in nine of ten, but about one magnetic run in fifty ended in another state."}, "notes": ["A learned potential took the relaxation's first steps, and DFT finished it. No distortion of lower symmetry was looked for, except any that an order of spins or orbitals brings, so the crystal may be unstable against one.", "The hull is built from a list of measured and predicted phases of these elements, in the same method. Most of those were relaxed by a learned potential and then loosely by DFT, which in a few left the potential's cell as it was.", "In our tests the cohesive energies of 22 transition metals missed by 0.4 eV per atom on average, and a compound carries its elements' errors in proportion.", "A label such as O1 counts that element's sites, in the structure's order.", "The formation energy is relative to ferromagnetic hcp Gd, hcp Ru and O₂ molecules.", "Its gap is called direct or indirect in the zone of the magnetic cell, which is twice as large as the crystal's primitive cell and folds its bands.", "The calculation leaves out spin–orbit coupling, which is strong on Ru, and can change or remove the moments, and with them the order and any gap.", "r²SCAN can choose the wrong magnetic order, or give one to a crystal that really has none."], "caution": "Some of these results are doubtful; see the notes after them.", "values": {"formation_energy_eV_per_atom": -2.198, "energy_above_hull_meV_per_atom": 51, "cohesive_energy_eV_per_atom": 5.81, "band_gap_eV": 0.89, "gap_is_direct": false, "least_direct_gap_eV": 0.99, "density_g_per_cm3": 7.27, "volume_Å3_per_atom": 12.28, "magnetic_order": "antiferromagnetic", "kind_of_order_is_decided_in_this_method": true, "net_moment_μB_per_formula_unit": 0.0, "dimensions_of_bonding": 3, "is_polar": false, "nearest_neighbours_Å": {"Ru–O": 1.85, "Gd–O": 2.27}, "neighbours": {"Gd": "8 O at 2.27 to 2.58 Å", "Ru": "6 O (2 at 1.85, 2 at 1.97 and 2 at 2.12 Å) [RuO₆ octahedron, uneven bonds, angles 80 to 108°]", "O1": "1 Ru at 1.85 Å and 2 Gd at 2.27 and 2.40 Å", "O2": "2 Ru at 1.97 and 2.12 Å (98° apart) and 2 Gd at 2.35 and 2.58 Å"}, "shortest_distances_of_other_pairs_Å": {"Ru–Ru": 3.09, "Gd–Ru": 3.44, "Gd–Gd": 3.7}, "lowest_mixture_of_other_formulas": [{"formula": "Gd5Ru2O12", "space_group": "C2/m", "share_of_atoms": 0.633, "formation_energy_eV_per_atom": -2.926, "structure_is_by_analogy": true}, {"formula": "Ru2O5", "space_group": "C2/c", "share_of_atoms": 0.35, "formation_energy_eV_per_atom": -1.031, "structure_is_from": "Alexandria"}, {"formula": "O2", "space_group": "C2/m", "share_of_atoms": 0.017, "formation_energy_eV_per_atom": -0.028, "structure_is_from": "the Materials Project"}], "energy_above_that_mixture_meV_per_atom": 16}, "structure": {"cell": {"a": 6.791, "b": 10.847, "c": 5.009, "beta": 127.02}, "sites": [["Gd", "4e", 0, 0.1361, 0.25], ["Ru", "4e", 0, 0.5835, 0.25], ["O", "8f", 0.146, 0.2976, 0.6566], ["O", "8f", 0.2325, 0.4611, 0.2269]], "relaxed_in": "r²SCAN", "before_relaxation": {"source": "a calculated one from the Open Quantum Materials Database", "space_group": "C2/c", "cell": {"a": 6.855, "b": 11.015, "c": 5.03, "beta": 129.92}, "sites": [["Gd", "4e", 0, 0.1351, 0.25], ["Ru", "4e", 0, 0.5927, 0.25], ["O", "8f", 0.143, 0.2905, 0.6472], ["O", "8f", 0.2349, 0.4705, 0.212]]}}, "notes_on_the_results": {"notes": ["Through its 8 O, Gd shares edges with 4 Gd and 4 Ru, and corners with 4 Ru. Through its 6 O, Ru shares edges with 4 Gd and 2 Ru, and corners with 4 Gd.", "The crystal lies 51 meV per atom above another structure of this formula, one built by analogy with a form of SmRuO₄, in space group P2_1/c. That structure has a formation energy of −2.249 eV per atom and 12.2 Å³ per atom, and is listed with 24 atoms in its primitive cell. On its own mesh of k-points, that structure's gap is 0.8 eV in r²SCAN (a full calculation may find another magnetic order, and a gap that differs by about 1 eV).", "In its magnetic order, a distortion shifts atoms by up to 0.01 Å, which is averaged out in the structure that is given.", "Without a U, the gap in r²SCAN of a compound with moments on an open d shell can be several times too narrow."]}, "run_times": {"relaxation_and_ground_state": ["The learned potential PET-OMat, first guess at the structure, which DFT may not use (12 atoms): 10 s on 4 vCPUs (Intel Xeon).", "r²SCAN single point, 12 runs (12 atoms, spin-polarised): from 16 s (150 k-points, light settings) to 71 s (288 k-points) on 4 vCPUs, summing to 5.7 min.", "r²SCAN single point, 18 runs (24 atoms, spin-polarised): from 12 s (72 k-points, light settings) to 33 s (144 k-points) on 16 vCPUs (AMD EPYC), summing to 4.6 min.", "r²SCAN relaxation (12 atoms, 150 k-points, spin-polarised, 8 steps): 45 s on 4 vCPUs (Intel Xeon 6975P-C).", "r²SCAN relaxation, 2 runs (24 atoms, spin-polarised, 7 steps): 26 s (75 k-points) and 33 s (80 k-points) on 16 vCPUs (AMD EPYC).", "r²SCAN single point with band energies, 3 runs (24 atoms, 144 k-points, spin-polarised): from 26 s (bands at 38 k-points) to 93 s (bands at 236 k-points) on 16 vCPUs (AMD EPYC), summing to 2.4 min.", "Together these used 2.6 vCPU-hours."]}}